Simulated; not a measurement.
{"formula": "NaSrFeF6", "space_group": "P2_12_12_1", "property": "refractive index and optical absorption", "method": {"name": "r²SCAN+U by independent particles, moved to HSE06's gap, without excitons, local fields, phonons or spin–orbit coupling", "program": "dft", "known_error": "We have no test on magnets, and in our tests on 54 other crystals with direct gaps over 1.2 eV, it missed the refractive index measured below the gap by 3% on average."}, "notes": ["In a magnet one shift for all transitions is crude, and those within an ion's own shell, which colour many such crystals, are missing.", "The onsets share the error of HSE06's gap. In our tests on 44 magnetic insulators of 3d metals, HSE06 missed the measured gap, mostly an edge of absorption, by 0.7 eV on average, and was usually too wide.", "The remaining notes are on the crystal's structure and ground state.", "In our tests on five chlorides and bromides, the gap in r²SCAN with a U was up to 1.5 eV too narrow. We have tested no fluoride, whose gap may be several eV too narrow.", "r²SCAN+U can choose the wrong magnetic order, or give one to a crystal that really has none."], "caution": "The crystal's structure or ground state is in some doubt; see the notes after the results.", "structure": {"cell": {"a": 5.409, "b": 9.281, "c": 10.318}, "sites": [["Na", "4a", 0.0429, 0.1475, 0.0865], ["Sr", "4a", 0.005, 0.6863, 0.8206], ["Fe", "4a", 0.0424, 0.5016, 0.1249], ["F", "4a", 0.1415, 0.995, 0.5349], ["F", "4a", 0.1474, 0.8378, 0.3146], ["F", "4a", 0.2055, 0.1218, 0.2946], ["F", "4a", 0.2055, 0.6449, 0.5865], ["F", "4a", 0.2226, 0.6602, 0.0433], ["F", "4a", 0.2319, 0.5283, 0.2833]], "relaxed_in": "r²SCAN+U (U = 2.5 eV on Fe)", "starting_structure": "a measured one from the Crystallography Open Database"}, "values": {"refractive_index_at_long_wavelengths": 1.45, "electronic_permittivity": 2.1, "refractive_index_at_589_nm": 1.46, "birefringence_at_long_wavelengths": 0.004, "birefringence_at_589_nm": 0.004, "abbe_number": 60, "onset_of_direct_absorption_at_1_per_μm_eV": 6.37, "onset_above_band_gap_eV": 1.03, "onset_of_direct_absorption_at_10_per_μm_eV": 6.61, "direct_absorption_at_589_nm_per_μm": 0, "efficiency_of_an_ideal_solar_cell_0.5_μm_thick_by_direct_absorption_percent": 0.0}, "ground_state": {"method": "r²SCAN+U", "program": "dft", "energy_above_hull_meV_per_atom": 1, "magnetic_order": "ferromagnetic", "kind_of_order_is_decided_in_this_method": false}, "notes_on_the_results": {"notes": ["Every transition is moved up by 1.48 eV, which makes the least direct gap 6.33 eV, as in HSE06. The band gap in HSE06 is 5.34 eV, and without a phonon or the flip of a spin nothing is absorbed between the two.", "The transition across r²SCAN+U's least direct gap, at Γ, is weak: its Kane energy 2|p|²/m is 0.79 eV, as a mean over polarisations (0.81 along a, 0.80 along b and 0.76 along c). Several states lie at each end, and the Kane energy is summed over those at one end. The first transition at that point whose mean Kane energy is 1 eV or more lies 2.53 eV higher.", "The polarisations' onsets lie close together: their spread, from where one reaches 1 per μm to where all do, is 0.03 eV.", "Up to 13 eV, the mean ε₂, smoothed by 0.1 eV, has peaks of 1.6 at 6.9 eV, 1.2 at 7.8 eV and 1.4 at 9.3 eV.", "The remaining notes are on the crystal's structure and ground state.", "The magnetic order is undecided, since the lowest states are too close to rank with confidence.", "The gap depends on the order: in r²SCAN+U and on the same k-points, another state, with opposed spins and no net moment, has a gap that is 0.06 eV wider."]}, "run_times": {"this_property": ["HSE06 single point with band energies (36 atoms, 12 k-points, bands at 6 k-points, spin-polarised): 4.7 min on 16 vCPUs (AMD EPYC).", "r²SCAN+U single point with independent-particle optics (36 atoms, 72 k-points, 314 bands, k·p interpolation between the k-points, spin-polarised): 3.1 min on 16 vCPUs (AMD EPYC).", "r²SCAN+U single point with independent-particle optics (36 atoms, 72 k-points, 1 k-point for the optics, 109 empty bands, spin-polarised): 1.9 min on 16 vCPUs (AMD EPYC).", "Together these used 2.6 vCPU-hours."]}}